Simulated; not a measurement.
{"formula": "K6InP3", "space_group": "P1", "property": "orbital make-up of the electronic states", "method": {"name": "r²SCAN+rVV10, with Löwdin's projections of the states", "program": "our DFT code", "known_error": "In our tests on 61 crystals, our DFT code and VASP agreed within 0.05 eV on a centre and 1 point on a share nine times in ten, but another choice of orbitals often changes a share by 10 to 60% of itself, and typically moves a centre by 0.1 eV, or by 0.3 for an early metal's d and 0.7 for a metal's p."}, "notes": ["Our DFT code projects the states on free atoms' orbitals, made orthogonal by Löwdin's method, and our own script averages over energy, so counts and shares are approximate.", "A shell's centre is the mean energy of the middle 80% of its filled states, over all its element's atoms, and its marks are the means around their 10% and 90% points. Its count includes its share of the bonds, so a formally empty shell has one too.", "Energies are from the valence-band top, and states are counted down to −17 eV. A shell may have gaps between its marks, so its centre is a mean and needn't be a level. Weight in a distant band can pull a mark far out, and the centre too.", "The shares of the highest filled and the lowest empty state are means over any states that are degenerate with them. Those within 0.3 eV can differ, since a flatter band nearby can outweigh that state.", "These states are calculated without spin–orbit coupling, which would split In 5p.", "The remaining notes are on the crystal's structure and ground state.", "The gap in r²SCAN+rVV10 is typically 20 to 30% too narrow, by our tests."], "caution": "Some of these results are doubtful; see the notes after them.", "structure": {"cell": {"a": 8.855, "b": 8.882, "c": 9.793, "alpha": 81.72, "beta": 72.76, "gamma": 60.23}, "sites": [["K", "1a", 0, 0, 0], ["K", "1a", 0.0162, 0.3462, 0.7252], ["K", "1a", 0.1656, 0.629, 0.5238], ["K", "1a", 0.3195, 0.5845, 0.1703], ["K", "1a", 0.3886, 0.7461, 0.7213], ["K", "1a", 0.4965, 0.0651, 0.503], ["K", "1a", 0.5247, 0.1026, 0.1352], ["K", "1a", 0.6269, 0.7116, 0.988], ["K", "1a", 0.7299, 0.3777, 0.495], ["K", "1a", 0.7858, -0.0066, 0.7235], ["K", "1a", 0.879, 0.6893, 0.2656], ["K", "1a", 0.9861, 0.3252, 0.1161], ["In", "1a", 0.1824, 0.0197, 0.3655], ["In", "1a", 0.3476, 0.3661, 0.8651], ["P", "1a", 0.0503, 0.6446, 0.8893], ["P", "1a", 0.1512, 0.3202, 0.3761], ["P", "1a", 0.3571, 0.0777, 0.8608], ["P", "1a", 0.4796, 0.7494, 0.3562], ["P", "1a", 0.6299, 0.3676, 0.876], ["P", "1a", 0.9161, -0.0057, 0.3532]], "relaxed_in": "r²SCAN+rVV10", "starting_structure": "a calculated one from the Materials Project"}, "values": {"filled_shells": {"K 3p": {"electrons_per_atom": 6.0, "centre_eV": -14.41, "lower_mark_eV": -14.8, "upper_mark_eV": -14.1}, "In 5s": {"electrons_per_atom": 1.1, "centre_eV": -5.38, "lower_mark_eV": -9.0, "upper_mark_eV": -3.8}, "In 5p": {"electrons_per_atom": 1.9, "centre_eV": null, "lower_mark_eV": null, "upper_mark_eV": -1.0}, "P 3p": {"electrons_per_atom": 4.5, "centre_eV": -0.68, "lower_mark_eV": -2.4, "upper_mark_eV": -0.1}}, "shares_within_0.3_eV_of_the_valence_band_top_percent": {"P 3p": 91, "the rest": 9}, "shares_within_0.3_eV_of_the_conduction_band_bottom_percent": {"P 3p": 15, "In 5p": 10, "In 5s": 2, "the rest": 73}, "shares_of_the_highest_filled_state_percent": {"P 3p": 94, "the rest": 6}, "shares_of_the_lowest_empty_state_percent": {"P 3p": 8, "In 5p": 2, "In 5s": 2, "the rest": 88}}, "ground_state": {"method": "r²SCAN+rVV10", "program": "our DFT code", "energy_above_hull_meV_per_atom": 0, "magnetic_order": "none"}, "notes_on_the_results": {"notes": ["Part of In 5p lies far down, among the s bands, which pull its lower mark down to −8.6 eV, and can pull its centre too, which comes out at −3.27 eV, so neither is given as a value.", "The highest energy at which K 3p holds most of the states is −14.02 eV, and the next band begins 4.85 eV above that.", "The rest of the states lies in shells that aren't named, such as most elements' outer s, or in no orbital, as between the atoms. At the conduction-band bottom it is so large that the named shells are a poor description. Most metals' empty p shells aren't projected on, so their neighbours' counts and shares take in part of that weight.", "The remaining notes are on the crystal's structure and ground state.", "An estimate puts this formula's other structure higher. It rests on a stored DFT result in our DFT code's r²SCAN, shifted by a fit to the scale of our DFT code's r²SCAN+rVV10. Only the shift depends on a structure that a learned potential relaxed."]}, "run_times": {"this_property": ["Our DFT code, r²SCAN+rVV10 single point with density of states (20 atoms, 48 k-points, 384-point k-mesh for the density of states): 8.4 min on 16 vCPUs (Intel Xeon)."]}}